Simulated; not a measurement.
{"material": "amorphous Hf₄₉Al₂₉Zr₂₂ oxynitride with 45% N", "nominal_atomic_percent": {"Al": 11.53, "Hf": 19.49, "N": 27.1, "O": 33.12, "Zr": 8.75}, "how_its_cells_were_made": "The learned potential PET-MAD-S 1.6 cooled 6 melts of about 103 atoms (starting temperature 4300 to 4500 K) at 94 to 99 K/ps, with its pressure corrected to DFT's, to 45% of their starting temperature, and then to 300 K in a few ps. VASP, in r²SCAN+rVV10 without spin, then relaxed each glass's atoms and volume at 0 K. Springs kept the hot anions from pairing. So fast a quench leaves more disorder than a real glass has, and the composition may really crystallise or unmix.", "cell": "Number 1 of 6. One cell's values scatter about the glass's.", "atoms_in_the_cell": {"Al": 12, "Hf": 20, "N": 28, "O": 34, "Zr": 9}, "structure": {"method": "A learned potential's quench, last relaxed in r²SCAN+rVV10 by our DFT code.", "cubic_cell_side_angstrom": 10.839, "positions_angstrom": {"Al": [[8.53, 7.98, 2.97], [1.07, 2.33, 8.29], [3.51, 7.94, 2.69], [3.72, 2.75, 0.98], [5.6, 9.17, 9.46], [10.49, 8.15, 7.55], [4.87, 1.11, 5.49], [3.14, 5.03, 2.62], [0.12, 5.64, 3.33], [2.47, 5.85, 0.26], [7.6, 0.13, 8.59], [1.05, 5.28, 8.24]], "Hf": [[3.75, 10.77, 0.61], [5.69, 7.28, 1.15], [9.72, 0.47, 3.26], [6.63, 4.23, 7.2], [8.92, 3.22, 9.37], [6.12, 10.13, 3.53], [6.78, 1.02, 0.54], [4.44, 6.34, 8.11], [2.39, 6.36, 5.37], [7.74, 6.93, 8.71], [5.76, 7.2, 4.95], [5.22, 3.54, 4.11], [4.16, 9.41, 6.42], [7.92, 1.61, 6.04], [10.47, 3.5, 5.66], [10.47, 6.1, 0.5], [0.55, 10.83, 5.96], [0.76, 8.75, 2.24], [0.16, 0.11, 9.92], [3.03, 3.31, 6.22]], "N": [[8.14, 1.07, 1.99], [9.16, 7.1, 10.23], [0.8, 10.48, 3.69], [3.44, 4.91, 4.46], [5.29, 8.1, 3.12], [4.24, 10.43, 4.51], [6.22, 8.99, 5.69], [10.17, 7.17, 2.47], [5.08, 4.28, 8.68], [5.35, 0.25, 1.85], [1.32, 7.61, 0.48], [9.82, 4.09, 0.42], [9.72, 1.48, 5.09], [1.32, 5.01, 2.07], [10.83, 3.79, 7.76], [3.98, 7.3, 6.17], [8.38, 3.79, 6.0], [8.44, 9.68, 3.77], [7.82, 4.81, 8.98], [5.15, 2.89, 6.29], [7.42, 8.98, 9.2], [2.55, 1.46, 1.54], [7.5, 2.12, 8.1], [10.4, 9.18, 6.1], [2.87, 2.34, 8.02], [3.77, 6.45, 1.57], [7.39, 2.91, 0.11], [7.87, 7.05, 4.43]], "O": [[3.13, 6.59, 9.59], [6.47, 1.15, 4.66], [10.76, 9.1, 9.08], [10.46, 9.95, 0.98], [6.7, 5.61, 1.27], [2.06, 7.54, 3.68], [0.99, 5.32, 10.0], [5.95, 0.15, 9.5], [10.55, 2.13, 2.21], [8.97, 7.33, 7.22], [4.68, 1.9, 10.62], [2.29, 10.1, 6.48], [4.4, 3.71, 2.27], [4.94, 0.38, 7.12], [2.83, 4.02, 0.23], [0.28, 0.77, 7.93], [0.51, 2.11, 10.01], [4.31, 8.63, 8.4], [0.99, 7.05, 7.85], [8.83, 0.31, 9.96], [6.07, 5.07, 5.13], [2.13, 10.27, 10.08], [9.69, 4.36, 3.48], [3.69, 2.1, 4.46], [5.85, 6.73, 9.83], [2.58, 5.14, 7.18], [6.34, 6.34, 7.23], [4.75, 8.95, 0.14], [8.1, 10.64, 6.93], [7.56, 8.39, 1.48], [7.06, 3.62, 3.21], [0.49, 5.39, 5.08], [2.83, 9.52, 2.07], [1.35, 2.38, 5.6]], "Zr": [[2.68, 0.48, 3.44], [8.34, 8.87, 5.71], [8.0, 5.02, 4.38], [6.28, 4.58, 10.4], [4.81, 2.02, 8.46], [8.63, 3.08, 1.87], [1.95, 8.28, 9.54], [0.87, 3.2, 0.97], [8.78, 8.96, 10.77]]}}, "density": {"method": "The volume that VASP's r²SCAN+rVV10 gave after the learned potential's quench.", "known_error": "It was 4% from the measured density (root mean square) in 45 oxide glasses and dense films.", "g_per_cm3": 7.37}, "thermal_conductivity": {"method": "Calculated by the harmonic theory of Allen and Feldman, in r²SCAN+rVV10 without spin, by our plane-wave PAW DFT code. That relaxed the cell's atoms again at its volume, to 0.003 eV/Å, and found its force constants by perturbation theory, at 500 eV and Γ. They were interpolated to 4×4×4 wavevectors, with the long-ranged forces of the Born charges. A mode's diffusivity sums its couplings to the others by the heat flux, and we gave that sum's delta function a Gaussian's standard deviation of 1.2 meV, which is four spacings of the lower half of the modes. The modes have Bose–Einstein statistics, and the structure is frozen at every temperature. Anharmonicity, the long free paths of sound waves, any electrons' heat and a film's interfaces are left out.", "known_error": "It usually reads low, and it failed its check on films. For about 55 bulk oxide glasses at room temperature, it gave a median 0.8 of the measured value, and 0.65 to 1.1 for eight in ten. About a quarter of those were measured as diffusivities, which we multiplied by our own heat capacities. For 19 oxide and nitride films the median was 0.8 too, but that range was 0.5 to 1.6, and it predicted the changes between one laboratory's films no better than assuming none. In–Zn and In–Ga–Zn oxides read 0.45 to 0.75, and no oxide of Hf or Zr could be checked. Other temperatures are nearly unchecked, and the cold values can be much lower still, as Si₃N₄'s was at 100 K.", "cautions": ["Some of these results are doubtful; see the notes after them."], "at_300_k_w_per_m_k": 0.798, "along_x_y_and_z_at_300_k_w_per_m_k": [0.832, 0.807, 0.755], "by_temperature_w_per_m_k": {"100 K": 0.38, "150 K": 0.528, "200 K": 0.645, "250 K": 0.733, "300 K": 0.798, "400 K": 0.882, "500 K": 0.93, "600 K": 0.959}, "notes_on_the_results": {"cautions": ["In this cell, some interpolated modes away from Γ are imaginary, and are left out."]}}, "dielectric_response": {"method": "Perturbation theory in r²SCAN+rVV10 by our DFT code, on a shifted 2×2×2 mesh, with the ions' part from the harmonic modes at Γ. One soft mode can dominate that part in a cell.", "known_error": "These weren't themselves checked against measurements. In 356 oxide cells both constants were a median 2% above those of a method in VASP, whose static constant erred by about 25% against measured oxides. That one was 1.6 to 1.8 times too high for five of nine films with much La or Zr, and only 0.4 to 0.6 of the four highest measured constants, those of Nb₂O₅, SrTa₂O₆, LaLuO₃ and a bismuth borate.", "electronic_dielectric_constant": 5.43, "static_dielectric_constant": 26.2, "mean_born_charges_e": {"Al": 2.85, "Hf": 4.93, "N": -3.17, "O": -2.57, "Zr": 4.82}}, "run_times": ["r²SCAN+rVV10 relaxation, perturbation theory with a field and Allen–Feldman sums in our DFT code (103 atoms): 701 s on 16 vCPUs (AMD EPYC)."]}